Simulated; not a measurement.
{"formula": "PbTiO3", "space_group": "P4mm", "property": "a dopant's or impurity's charge states, levels and formation energy", "of": {"defect": "interstitial Li"}, "series": ["Guests between the atoms in PbTiO3 (P4mm)", "Li between the atoms in different crystals"], "results": {"r²SCAN": {"method": {"name": "r²SCAN supercell at one k-point, searched from several starting structures in PBEsol, corrected for its size, and set against HSE06's band edges, with the energies of the states that are stable or nearly so from a larger supercell of 115 atoms", "program": "VASP 6.6.1 for the supercells and the alignment of the band edges, and our DFT code for the host's permittivities, gap in HSE06 and competing phases, with our own scripts for the search, the relaxations and the size correction", "known_error": "As it's run here, against 10 measured levels of interstitials (all in Si or Ge), this method was 0.08 eV off on average, or 7% of the gap (18% at worst), where guessing mid-gap is 27% off. Any that it didn't find in the gap (2) count as at its edge. That passed our mark. The tests of the method as it's run here weren't blind: the calculation, and our rules for which values count, were refined after results on those cases had been seen, though nothing was fitted to them. Formation energies were checked only for 8 interstitial 3d metals in Si, and were 0.43 eV (16%) from measured ones on average, and mostly too low.", "formation_energies": "They are VASP's, all shifted by under 0.01 eV, which is our DFT code's difference from it on single points at a charge of +1, each with its own elements. That is because VASP's PAW files here are lighter."}, "values": {"host_band_gap_in_HSE06_eV": 3.06, "stable_charges": [1, 0], "transition_levels": [{"charges": "+1/0", "rests_on": "a hydrogen-like model with r²SCAN's band mass", "above_valence_band_eV": 3.04, "below_conduction_band_eV": 0.01, "kind": "shallow donor"}], "formation_energy_with_fermi_level_at_valence_band_top_eV": {"+1": -0.47, "0": 2.58}, "formation_energy_with_fermi_level_in_mid_gap_eV": 1.06, "growth_for_these_energies": {"favours_the_defect": "most", "chemical_potentials_from_elements_at_0_K_eV": {"Li": -2.26}, "in_equilibrium_with": ["elemental Pb", "solid Li₂TiO₃ from the Materials Project"]}}, "bader_charges": {"method": "Bader's partition of r²SCAN's density in our DFT code, on VASP's structures and spins, in units of e. They are usually much smaller than formal charges.", "by_the_cell's_charge": {"+1": {"guest": 0.87, "nearest_neighbours": [{"element": "O", "count": 4, "mean_charge": -1.31, "in_the_perfect_crystal": -1.27}]}}}, "second_code": {"method": "Our DFT code repeated the stable states in r²SCAN as single points on VASP's structures and spins, with its own PAW files and its own energies of the elements. It then searched each for a lower electronic state, with the spin free and the atoms held. The structures, the band edges, any change in a larger supercell and any hydrogen-like estimate are taken from the first calculation, so those aren't checked.", "formation_energy_from_the_elements_in_mid_gap": {"VASP_eV": -1.2, "dft_eV": -1.2, "difference_as_percent": -0.2}, "search_by_charge": {"+1": "It found no state more than 0.05 eV lower."}}}, "HSE06": {"method": {"name": "HSE06 supercell at one k-point, with the atoms relaxed from where r²SCAN left them after a search in PBEsol, and corrected for its size, with r²SCAN's changes of energy in a larger supercell of 115 atoms", "program": "Our DFT code, after the semilocal runs in VASP 6.6.1, with our own scripts for the search, the relaxations and the size correction", "known_error": "As it's run here, against 9 measured levels of interstitials (all in Si or Ge), this method was 0.13 eV off on average, or 12% of the gap (28% at worst), where guessing mid-gap is 26% off. Any that it didn't find in the gap (2) count as at its edge. That missed our pass mark, since it lacked over a fifth of the levels. It gave no value for 1 more. The tests of the method as it's run here weren't blind: the calculation, and our rules for which values count, were refined after results on those cases had been seen, though nothing was fitted to them."}, "values": {"host_band_gap_eV": 3.12, "stable_charges": [1, 0], "transition_levels": [{"charges": "+1/0", "rests_on": "a hydrogen-like model with r²SCAN's band mass", "above_valence_band_eV": 3.1, "below_conduction_band_eV": 0.01, "kind": "shallow donor"}]}}, "DD-RSH-CAM": {"method": {"name": "DD-RSH-CAM supercell at one k-point, with the atoms relaxed from where r²SCAN left them after a search in PBEsol, and corrected for its size, with r²SCAN's changes of energy in a larger supercell of 115 atoms", "program": "Our DFT code, after the semilocal runs in VASP 6.6.1, with our own scripts for the search, the relaxations and the size correction", "known_error": "As it's run here, against 9 measured levels of interstitials (all in Si or Ge), this method was 0.23 eV off on average, or 20% of the gap (54% at worst), and mostly too high, where guessing mid-gap is 26% off. Any that it didn't find in the gap (2) count as at its edge. That missed our pass mark, since it lacked over a fifth of the levels. It gave no value for 1 more. The tests of the method as it's run here weren't blind: the calculation, and our rules for which values count, were refined after results on those cases had been seen, though nothing was fitted to them."}, "values": {"host_band_gap_eV": 3.86, "stable_charges": [1, 0], "transition_levels": [{"charges": "+1/0", "rests_on": "a hydrogen-like model with r²SCAN's band mass", "above_valence_band_eV": 3.85, "below_conduction_band_eV": 0.01, "kind": "shallow donor"}]}}}, "agreement": "The functionals r²SCAN, HSE06 and DD-RSH-CAM agree that this defect can turn positive (a donor level), and that it is stable at a charge of +1 and 0. A level counts here however deep it is, and needn't dope the crystal. The one level that can be compared is (+1/0): r²SCAN, HSE06 and DD-RSH-CAM make it shallow by the same hydrogen-like model, and differ by 1% of the gap. These results aren't independent: the hybrids start from r²SCAN's structures and spins, or from each other's, and try no other charge, and r²SCAN takes HSE06's band edges.", "formation_energy_from_the_elements_in_mid_gap": {"about": "The guest comes from its element at 0 K, and any atom that it replaces returns to its own, so no compound limits their chemical potentials. The Fermi level is in the middle of HSE06's gap, and each method has its own lowest charge there. The elements have r²SCAN's structures and magnetic orders in each method, but for weak moments and moves worth under 0.05 eV, and any change that r²SCAN found in a larger supercell is added in each. Unless it's noted otherwise, the r²SCAN and rev-vdW-DF2 values are VASP's, shifted by our DFT code's difference from it on single points in r²SCAN. The HSE06 value comes from the same code and supercells as its levels, with no dispersion forces. The rev-vdW-DF2 value comes from single points in VASP on r²SCAN's structures and spins, at each charge within 0.5 eV of the lowest in r²SCAN. HSE06's and rev-vdW-DF2's formation energies haven't been checked against measurements.", "r²SCAN": {"program": "VASP, shifted towards our DFT code", "charge": 1, "energy_eV": -1.2}, "HSE06": {"program": "our DFT code", "charge": 1, "energy_eV": -1.18, "by_charge_with_fermi_level_at_valence_band_top_eV": {"+1": -2.73}}, "rev-vdW-DF2": {"program": "VASP, shifted towards our DFT code", "charge": 1, "energy_eV": -1.11}, "agreement": {"on_the_sign": "they agree", "spread_eV": 0.09, "spread_as_percent_of_the_mean_size": 8}}, "explaining_quantities": {"about": "These are for the first supercell, and the charges that came out stable, except those whose energy is only an estimate. Each functional relaxes from the last one's structure, and stops once it's predicted to gain under 8 meV more (16 in r²SCAN, after its first step), so distances may be a few hundredths of an Å off its own minimum, or still the last one's. One k-point can split bonds that should be equal, by as much as 6% for a soft centre in a narrow gap, and so a splitting of that size doesn't show a real distortion. A guest's move off its site may be false too. Orbitals are Kohn–Sham ones at the supercell's one k-point, which misses the band edges, and count from that functional's own valence-band top with no correction for the cell's charge, so they aren't transition levels. The nearest atoms needn't all be bonded.", "host_band_edges_on_r²SCAN's_structure_with_the_mean_potentials_aligned": {"r²SCAN": {"valence_band_top_eV": 0.0, "conduction_band_bottom_eV": 2.14}, "HSE06": {"valence_band_top_eV": -0.37, "conduction_band_bottom_eV": 2.69}}, "host_static_permittivity_in_r²SCAN_principal_values": [16.8, 52.2, 52.2], "r²SCAN": {"moments_and_shares": "within VASP's atomic spheres", "by_charge": {"+1": {"no_atom_moved_in_this_functional": true, "nearest_atoms_Å": {"O": [1.93, 1.93, 1.93, 1.93]}, "largest_move_of_a_host_atom_Å": 0.64, "the_cell's_moment_μB": 0, "highest_filled_orbital": {"eV": -0.51, "percent_on_the_guest": 0}, "lowest_empty_orbital": {"eV": 2.12, "percent_on_the_guest": 0}}}}, "HSE06": {"moments_and_shares": "Hirshfeld's and Voronoi's, in our DFT code", "by_charge": {"+1": {"nearest_atoms_Å": {"O": [1.92, 1.92, 1.93, 1.93]}, "largest_move_of_a_host_atom_Å": 0.65, "the_cell's_moment_μB": 0, "highest_filled_orbital": {"eV": -0.55, "percent_on_the_guest": 0}, "lowest_empty_orbital": {"eV": 3.13, "percent_on_the_guest": 0}}}}, "DD-RSH-CAM": {"moments_and_shares": "Hirshfeld's and Voronoi's, in our DFT code", "by_charge": {"+1": {"nearest_atoms_Å": {"O": [1.92, 1.92, 1.92, 1.93]}, "largest_move_of_a_host_atom_Å": 0.66, "the_cell's_moment_μB": 0, "highest_filled_orbital": {"eV": -0.54, "percent_on_the_guest": 0}, "lowest_empty_orbital": {"eV": 3.87, "percent_on_the_guest": 0}}}}}, "structure": {"host": {"relaxed_in": "r²SCAN", "relaxed_by": "our DFT code", "cell": {"a": 3.842, "c": 4.483}, "sites": [["Pb", "1a", 0, 0, 0], ["Ti", "1b", 0.5, 0.5, 0.4515], ["O", "1b", 0.5, 0.5, 0.8398], ["O", "2c", 0.5, 0, 0.3487]], "starting_structure": "a measured one from the Crystallography Open Database"}, "defect_in_r²SCAN": {"supercell_vectors_Å": [[7.685, -3.842, 4.483], [3.842, 7.685, -4.483], [-3.842, 7.685, 4.483]], "the_16_nearest_atoms_from_the_guest_by_charge_Å": {"+1": [["O", 1.89, 0.01, -0.36], ["O", -1.89, 0.01, -0.36], ["O", 0.01, 1.89, -0.36], ["O", 0.0, -1.9, -0.34], ["Pb", 0.0, 0.09, -2.64], ["Pb", -0.01, -0.02, 2.66], ["Ti", 1.93, -1.93, 0.04], ["Ti", -1.93, -1.93, 0.03], ["Ti", -1.93, 1.94, 0.05], ["Ti", 1.94, 1.94, 0.06], ["O", -1.94, 1.96, 1.81], ["O", -1.96, -1.95, 1.79], ["O", 1.95, -1.96, 1.81], ["O", 1.95, 1.94, 1.83], ["O", -1.84, -1.84, -2.73], ["O", 1.86, -1.88, -2.73]]}}}, "notes": {"on all the methods": ["Charges from +1 to −1 were calculated, in a supercell of 60 atoms whose images lie 9.7 Å apart. There, at one mean-value k-point, away from Γ, VASP relaxed 35 defect structures with PBEsol, and then, with r²SCAN, the best at each charge that the defect held. A relaxation stops, often at its first step in the second functional, once it is predicted to gain under 4 meV more in the first or 8 meV in the second (16 after its first step), and that gain is counted. One that runs out of steps may have up to 50 meV left. The size correction (after Kumagai and Oba) uses a static permittivity of 17 to 52 by axis. Of the structures in PBEsol, 24 began from random places, at a charge of +1. An earlier best structure at each such charge was also relaxed further in PBEsol, towards a tolerance of 0.2 meV. Where PBEsol left other forms near the best there, the lowest few were relaxed in r²SCAN too. That stage found no clearly lower state that is counted.", "Only its likeliest places and some random ones were calculated, so a lower one may have been missed.", "A guest that takes a host atom's site, and leaves that atom between the others, can count as this defect too, but the search often misses such forms. The values aren't compared with those of the two as separate defects, which may cost less.", "Only the nearest neighbours are listed, so longer bonds may be left out.", "Every value leaves out spin–orbit coupling, which in r²SCAN narrows the host's gap by 0.02 eV (1%).", "The host was relaxed with its symmetry kept. On a coarser k-mesh that both codes took, VASP's gap with the supercell's PAW files differs from our DFT code's in HSE06 by −0.065 eV (−2.1%), and in DD-RSH-CAM by −0.062 eV (−1.7%). The conduction-band bottom is set by our DFT code's gap, so depths below it from VASP's cells would change by as much against VASP's own.", "DD-RSH-CAM's share of exact exchange comes from the electronic permittivity in r²SCAN, and wasn't made self-consistent. Fitted to the screening in the random-phase approximation on r²SCAN's bands, its inverse range is 1.40 Å⁻¹.", "The search can still miss a lower structure. In 91 settled defects of a random sample, twelve further random starting structures at each charge that they held lowered the least energy at some Fermi level by over 0.1 eV in 11, in r²SCAN's first supercell. The median of those falls was 0.4 eV (17% of the gap), and the largest 1.9 eV. Counting unstable charges too, 27 of 424 states fell by over 0.1 eV. This record's search had one more round than was tested there, and how often that still misses a structure wasn't measured.", "To scale any error here, 0.1 eV is 3.3% of this crystal's gap in HSE06. The tests and other runs of ours that the methods' notes cite mostly used earlier builds of the programs."], "on r²SCAN": ["Aligned by the mean electrostatic potential, HSE06's valence-band top lies 0.37 eV below r²SCAN's, and its conduction-band bottom 0.55 eV above r²SCAN's, whose gap is 2.14 eV with the supercell's settings. Unless it is said below, a deep level stays put while those edges move, so its depth changes by that edge's shift.", "With r²SCAN, VASP also relaxed the states that are stable or nearly so in a larger supercell, of 115 atoms whose images lie 12.2 Å apart, and corrected them likewise. That changed their energies by +0.01 eV at +1. The results include those changes, while the structures are the first cell's. Any other charge takes the change of the nearest one that was repeated. Counting from the valence-band top, the first cell alone gave (+1/0) shallow, about 0.011 eV from the conduction-band bottom by a hydrogen-like model.", "The level (+1/0) is shallow: no deeper state of its electron was found by a search that began in PBEsol, and a hydrogen-like model with a calculated band mass of 1 free-electron masses binds it by roughly 0.011 eV.", "At a charge of +1, it has 4 O at 1.93 Å.", "From its element at 0 K, whatever else that would form, it costs 2.26 eV less.", "O₂ is taken as no richer than at 1000 K and 1 bar, and all else is at 0 K. With the Fermi level less than 0.47 eV above the valence-band top its energy is below zero, so it would form until it had pushed the Fermi level back.", "In such a compound of Pb and Ti, HSE06's gap may be too wide as well as too narrow, and the levels' depths err with it. The edges' error also passes into the formation energies of charged states, and of those with a shallow or localised carrier.", "The chemical potentials rest on energies at 0 K in r²SCAN, by our DFT code, of the elements, the host and any competing phases, each relaxed within its symmetry and searched for lower magnetic states in small cells. Those phases were picked from lists of known and predicted crystals by earlier calculations and learned potentials' estimates, so one may have been missed. Unmeasured cells that seem to be only the host with a little of the guest weren't counted."], "on HSE06": ["Our DFT code then relaxed the perfect cell and two of the defect's structures in HSE06, on the same lattice. The perfect cell's atoms moved by up to 0.04 Å, which gained 0.22 eV, and the defect's structures were given the same moves beforehand. The valence-band top and the gap of 3.12 eV are HSE06's by our DFT code for the crystal's own cell, whose atoms were relaxed likewise, but on a k-mesh and with its symmetry kept. That widened the gap by 0.06 eV.", "At each structure's end our DFT code searched for a lower electronic state, with the net spin free. The atoms were held in that search, so it can miss a state that is lower only once they have moved. For the states that count it found none more than 0.03 eV lower.", "With r²SCAN, VASP also relaxed the states that are stable or nearly so in a larger supercell, of 115 atoms whose images lie 12.2 Å apart, and corrected them likewise. That changed their energies by +0.01 eV at +1. HSE06 wasn't run in that cell, and its energies at those charges are given the same changes. Any other charge takes the change of the nearest one that was repeated.", "As the Fermi level rises through the gap, the defect's charge goes from +1 to 0. (+1/0) is shallow: no deeper state of its electron was found, and a hydrogen-like model with a calculated band mass of 1 free-electron masses binds it by roughly 0.011 eV. No negative state was found to be stable in the gap.", "Counting from the valence-band top, the study from r²SCAN's energies, in HSE06's gap of 3.06 eV on r²SCAN's structure, has (+1/0) shallow, about 0.011 eV from the conduction-band bottom by a hydrogen-like model.", "At a charge of +1, it has 4 O at 1.93 Å.", "In HSE06 some of the charge is in a band at a charge of 0, so that state is left out.", "The defect's own relaxation in HSE06 gained 0.01 eV at +1.", "These further numbers aren't settled. A state at a charge of 0 isn't counted, since some of the charge is in a band. If it is counted, then by HSE06's own states, at +1 and 0, (+1/0) lies 0.22 eV below the conduction-band bottom. The energy of so spread an electron depends on the cell. At its one k-point, the perfect crystal's lowest empty level lies 0.01 eV above the conduction-band bottom, and the electron gains up to 0.16 eV by exchange with itself.", "A shallow level's depth isn't the hybrid's own, since the model takes the mass and permittivity that the study in r²SCAN used. In such a compound of Pb and Ti, HSE06's gap may be too wide as well as too narrow, and the levels' depths err with it."], "on DD-RSH-CAM": ["Our DFT code then relaxed the perfect cell and two of the defect's structures in DD-RSH-CAM, on the same lattice. The perfect cell's atoms moved by up to 0.05 Å, which gained 0.43 eV, and the defect's structures were given the same moves beforehand. The valence-band top and the gap of 3.86 eV are DD-RSH-CAM's by our DFT code for the crystal's own cell, whose atoms were relaxed likewise, but on a k-mesh and with its symmetry kept. That widened the gap by 0.10 eV. DD-RSH-CAM's share of exact exchange falls from 100% at short range to 17% at long range, which is the inverse of the crystal's electronic permittivity, and is half way between at 0.3 Å. Where a band edge is made of d levels whose shell isn't full, DD-RSH-CAM's gap can be far too wide: by 1 to 3 eV in the monoxides from MnO to NiO (Liu et al., 2020, J. Phys.: Condens. Matter 32, 015502). In our tests it is 0.7 eV too wide in TiO₂, whose shell is empty, and in LiCoO₂, whose cobalt has no moment, it is 6.5 eV where HSE06 gives 4.2.", "At each structure's end our DFT code searched for a lower electronic state, with the net spin free. The atoms were held in that search, so it can miss a state that is lower only once they have moved. For the states that count it found none more than 0.03 eV lower.", "With r²SCAN, VASP also relaxed the states that are stable or nearly so in a larger supercell, of 115 atoms whose images lie 12.2 Å apart, and corrected them likewise. That changed their energies by +0.01 eV at +1. DD-RSH-CAM wasn't run in that cell, and its energies at those charges are given the same changes. Any other charge takes the change of the nearest one that was repeated.", "As the Fermi level rises through the gap, the defect's charge goes from +1 to 0. (+1/0) is shallow: no deeper state of its electron was found, and a hydrogen-like model with a calculated band mass of 1 free-electron masses binds it by roughly 0.011 eV. No negative state was found to be stable in the gap.", "Counting from the valence-band top, the study from r²SCAN's energies, in HSE06's gap of 3.1 eV, has (+1/0) shallow, about 0.011 eV from the conduction-band bottom by a hydrogen-like model.", "At a charge of +1, it has 4 O at 1.92 Å.", "In DD-RSH-CAM some of the charge is in a band at a charge of 0, so that state is left out.", "The defect's own relaxation in DD-RSH-CAM gained 0.01 eV at +1.", "These further numbers aren't settled. A state at a charge of 0 isn't counted, since some of the charge is in a band. If it is counted, then by DD-RSH-CAM's own states, at +1 and 0, (+1/0) lies 0.46 eV below the conduction-band bottom. The energy of so spread an electron depends on the cell. At its one k-point, the perfect crystal's lowest empty level lies 0.00 eV above the conduction-band bottom, and the electron gains up to 0.33 eV by exchange with itself.", "A shallow level's depth isn't the hybrid's own, since the model takes the mass and permittivity that the study in r²SCAN used."]}, "run_times": ["HSE06 single point, with a search for lower states, in our DFT code (60 atoms): 451 s on 8 vCPUs (Intel Xeon).", "HSE06 relaxation, with a search for lower states, in our DFT code, 3 runs (60 to 61 atoms): 306 to 1,089 s each on 8 vCPUs (AMD EPYC, Intel Xeon).", "HSE06 band edges of the host in our DFT code (5 atoms): 8 s on 16 vCPUs (AMD EPYC).", "HSE06 relaxation of the host's own cell in our DFT code (5 atoms): 46 s on 8 vCPUs (Intel Xeon).", "HSE06 band edges of the host in our DFT code (5 atoms): 23 s on 8 vCPUs (Intel Xeon).", "DD-RSH-CAM single point, with a search for lower states, in our DFT code (60 atoms): 396 s on 8 vCPUs (AMD EPYC).", "DD-RSH-CAM relaxation, with a search for lower states, in our DFT code, 3 runs (60 to 61 atoms): 291 to 2,327 s each on 8 vCPUs (AMD EPYC, Intel Xeon).", "DD-RSH-CAM band edges of the host in our DFT code (5 atoms): 13 s on 16 vCPUs (AMD EPYC).", "DD-RSH-CAM relaxation of the host's own cell in our DFT code (5 atoms): 74 s on 8 vCPUs (Intel Xeon).", "DD-RSH-CAM band edges of the host in our DFT code (5 atoms): 29 s on 8 vCPUs (AMD EPYC).", "HSE06 single point of a reference in our DFT code (1 atoms): 10 s on 8 vCPUs (AMD EPYC).", "r²SCAN single point, with a search for lower states, in our DFT code, 2 runs (60 to 61 atoms): 44 to 62 s each on 8 vCPUs (AMD EPYC, Intel Xeon).", "r²SCAN single point of a reference in our DFT code (1 atoms): 3 s on 8 vCPUs (AMD EPYC)."]}